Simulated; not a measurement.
{"series": "Ions by the loss of Cl from CFClX2, in the gas", "what_changes": "the ligand X", "about": "These values are gathered from the members' own records, and the series may have further members that aren't given here. A pair of members is compared in the methods that have both. The methods disagree on it if two put it in opposite orders, each by more than any stated margin, and it's otherwise too close to tell if one is within that margin. Signs are counted likewise. A percentage is null where the mean size is within the margin. Agreement between methods doesn't show that they're right.", "quantities": [{"quantity": "the threshold at 0 K of dissociative attachment, with the electron on what is lost, in eV", "methods_and_checks": ["A threshold is the least energy that an electron has to bring for the parts at rest, with no barrier or resonance calculated, and a negative one means that the step gives out energy. Single points in PySCF, in a triple-zeta basis with diffuse functions (quadruple zeta for CCSD(T)), on ωB97X-D3(BJ) structures, with a shared spin–orbit shift and, unless the value is vertical, zero-point energy. A member may never have been made. Each ion has the lowest form that any start reached. Other isomers weren't searched for, and may lie lower. Thresholds of attachment aren't checked against measurements."], "members": [{"member": "e⁻ + CH2FCl → CH2F + Cl⁻ (X = H)", "ωB97M-V": 0.04, "PBE0-D3(BJ)": 0.04, "r²SCAN-D4": -0.1, "B2GP-PLYP-D3(BJ)": -0.02, "CCSD(T)": 0.04}, {"member": "e⁻ + CFClBr2 → CFBr2 + Cl⁻ (X = Br)", "ωB97M-V": -0.35, "PBE0-D3(BJ)": -0.43, "r²SCAN-D4": -0.55, "B2GP-PLYP-D3(BJ)": -0.42, "CCSD(T)": -0.36}, {"member": "e⁻ + CFClI2 → CFI2 + Cl⁻ (X = I)", "ωB97M-V": -0.42, "PBE0-D3(BJ)": -0.49, "r²SCAN-D4": -0.63, "B2GP-PLYP-D3(BJ)": -0.46, "CCSD(T)": -0.44}], "agreement": {"margin": 0.05, "all methods": {"on_each_member's_sign": {"agree": 2, "disagree": 0, "too_close_to_tell": 1}, "on_each_pair's_order": {"agree": 2, "disagree": 0, "too_close_to_tell": 1}}, "PBE0-D3(BJ) against ωB97M-V": {"on_each_member's_sign": {"agree": 2, "disagree": 0, "too_close_to_tell": 1}, "on_each_pair's_order": {"agree": 3, "disagree": 0}, "mean_difference": -0.05, "mean_absolute_difference_as_percent_of_the_mean_size": 18.5, "mean_absolute_difference_in_changes_between_members_as_percent_of_their_mean_size": 17.4}, "r²SCAN-D4 against ωB97M-V": {"on_each_member's_sign": {"agree": 2, "disagree": 0, "too_close_to_tell": 1}, "on_each_pair's_order": {"agree": 3, "disagree": 0}, "mean_difference": -0.183, "mean_absolute_difference_as_percent_of_the_mean_size": 67.9, "mean_absolute_difference_in_changes_between_members_as_percent_of_their_mean_size": 15.2}, "B2GP-PLYP-D3(BJ) against ωB97M-V": {"on_each_member's_sign": {"agree": 2, "disagree": 0, "too_close_to_tell": 1}, "on_each_pair's_order": {"agree": 2, "disagree": 0, "too_close_to_tell": 1}, "mean_difference": -0.0567, "mean_absolute_difference_as_percent_of_the_mean_size": 21.0, "mean_absolute_difference_in_changes_between_members_as_percent_of_their_mean_size": 6.5}, "CCSD(T) against ωB97M-V": {"on_each_member's_sign": {"agree": 2, "disagree": 0, "too_close_to_tell": 1}, "on_each_pair's_order": {"agree": 3, "disagree": 0}, "mean_difference": -0.01, "mean_absolute_difference_as_percent_of_the_mean_size": 3.7, "mean_absolute_difference_in_changes_between_members_as_percent_of_their_mean_size": 4.3}}}, {"quantity": "the threshold at 0 K of dissociative ionisation, in eV", "methods_and_checks": ["A threshold is the least energy that an electron has to bring for the parts at rest, with no barrier or resonance calculated, and a negative one means that the step gives out energy. Single points in PySCF, in a triple-zeta basis with diffuse functions (quadruple zeta for CCSD(T)), on ωB97X-D3(BJ) structures, with a shared spin–orbit shift and, unless the value is vertical, zero-point energy. A member may never have been made. Each ion has the lowest form that any start reached. Other isomers weren't searched for, and may lie lower. The check that follows covers only the members that are marked as within it. On 16 measured thresholds of dissociative ionisation (of halomethanes, three hydrides and three carbonyls), ωB97M-V is off by a mean of 0.25 eV (2.1%), which passes the limit of 3% that was set beforehand, as do its trends."], "members": [{"member": "e⁻ + CH2FCl → CH2F⁺ + Cl + 2 e⁻ (X = H)", "note": "It's within the check.", "ωB97M-V": 12.58, "PBE0-D3(BJ)": 12.72, "r²SCAN-D4": 12.73, "B2GP-PLYP-D3(BJ)": 12.5, "CCSD(T)": 12.56}, {"member": "e⁻ + CFClBr2 → CFBr2⁺ + Cl + 2 e⁻ (X = Br)", "note": "It's within the check.", "ωB97M-V": 11.16, "PBE0-D3(BJ)": 11.12, "r²SCAN-D4": 11.05, "B2GP-PLYP-D3(BJ)": 11.05, "CCSD(T)": 11.17}, {"member": "e⁻ + CFClI2 → CFI2⁺ + Cl + 2 e⁻ (X = I)", "note": "It's within the check.", "ωB97M-V": 10.82, "PBE0-D3(BJ)": 10.73, "r²SCAN-D4": 10.63, "B2GP-PLYP-D3(BJ)": 10.65, "CCSD(T)": 10.73}], "agreement": {"margin": 0.05, "all methods": {"on_each_member's_sign": {"agree": 3, "disagree": 0}, "on_each_pair's_order": {"agree": 3, "disagree": 0}}, "PBE0-D3(BJ) against ωB97M-V": {"on_each_member's_sign": {"agree": 3, "disagree": 0}, "on_each_pair's_order": {"agree": 3, "disagree": 0}, "mean_difference": 0.00333, "mean_absolute_difference_as_percent_of_the_mean_size": 0.8, "mean_absolute_difference_in_changes_between_members_as_percent_of_their_mean_size": 13.1}, "r²SCAN-D4 against ωB97M-V": {"on_each_member's_sign": {"agree": 3, "disagree": 0}, "on_each_pair's_order": {"agree": 3, "disagree": 0}, "mean_difference": -0.05, "mean_absolute_difference_as_percent_of_the_mean_size": 1.3, "mean_absolute_difference_in_changes_between_members_as_percent_of_their_mean_size": 19.3}, "B2GP-PLYP-D3(BJ) against ωB97M-V": {"on_each_member's_sign": {"agree": 3, "disagree": 0}, "on_each_pair's_order": {"agree": 3, "disagree": 0}, "mean_difference": -0.12, "mean_absolute_difference_as_percent_of_the_mean_size": 1.0, "mean_absolute_difference_in_changes_between_members_as_percent_of_their_mean_size": 5.1}, "CCSD(T) against ωB97M-V": {"on_each_member's_sign": {"agree": 3, "disagree": 0}, "on_each_pair's_order": {"agree": 3, "disagree": 0}, "mean_difference": -0.0333, "mean_absolute_difference_as_percent_of_the_mean_size": 0.3, "mean_absolute_difference_in_changes_between_members_as_percent_of_their_mean_size": 5.7}}}, {"quantity": "the threshold at 0 K of dissociative attachment, with the electron on what remains, in eV", "methods_and_checks": ["A threshold is the least energy that an electron has to bring for the parts at rest, with no barrier or resonance calculated, and a negative one means that the step gives out energy. Single points in PySCF, in a triple-zeta basis with diffuse functions (quadruple zeta for CCSD(T)), on ωB97X-D3(BJ) structures, with a shared spin–orbit shift and, unless the value is vertical, zero-point energy. A member may never have been made. Each ion has the lowest form that any start reached. Other isomers weren't searched for, and may lie lower. Thresholds of attachment aren't checked against measurements."], "members": [{"member": "e⁻ + CH2FCl → CH2F⁻ + Cl (X = H)", "ωB97M-V": 3.41, "PBE0-D3(BJ)": 3.55, "r²SCAN-D4": 3.48, "B2GP-PLYP-D3(BJ)": 3.39, "CCSD(T)": 3.37}, {"member": "e⁻ + CFClBr2 → CFBr2⁻ + Cl (X = Br)", "ωB97M-V": 0.89, "PBE0-D3(BJ)": 0.92, "r²SCAN-D4": 0.74, "B2GP-PLYP-D3(BJ)": 0.83, "CCSD(T)": 0.79}, {"member": "e⁻ + CFClI2 → CFI2⁻ + Cl (X = I)", "ωB97M-V": 0.7, "PBE0-D3(BJ)": 0.67, "r²SCAN-D4": 0.47, "B2GP-PLYP-D3(BJ)": 0.64, "CCSD(T)": 0.58}], "agreement": {"margin": 0.05, "all methods": {"on_each_member's_sign": {"agree": 3, "disagree": 0}, "on_each_pair's_order": {"agree": 3, "disagree": 0}}, "PBE0-D3(BJ) against ωB97M-V": {"on_each_member's_sign": {"agree": 3, "disagree": 0}, "on_each_pair's_order": {"agree": 3, "disagree": 0}, "mean_difference": 0.0467, "mean_absolute_difference_as_percent_of_the_mean_size": 4.0, "mean_absolute_difference_in_changes_between_members_as_percent_of_their_mean_size": 6.3}, "r²SCAN-D4 against ωB97M-V": {"on_each_member's_sign": {"agree": 3, "disagree": 0}, "on_each_pair's_order": {"agree": 3, "disagree": 0}, "mean_difference": -0.103, "mean_absolute_difference_as_percent_of_the_mean_size": 9.0, "mean_absolute_difference_in_changes_between_members_as_percent_of_their_mean_size": 11.1}, "B2GP-PLYP-D3(BJ) against ωB97M-V": {"on_each_member's_sign": {"agree": 3, "disagree": 0}, "on_each_pair's_order": {"agree": 3, "disagree": 0}, "mean_difference": -0.0467, "mean_absolute_difference_as_percent_of_the_mean_size": 2.8, "mean_absolute_difference_in_changes_between_members_as_percent_of_their_mean_size": 1.5}, "CCSD(T) against ωB97M-V": {"on_each_member's_sign": {"agree": 3, "disagree": 0}, "on_each_pair's_order": {"agree": 3, "disagree": 0}, "mean_difference": -0.0867, "mean_absolute_difference_as_percent_of_the_mean_size": 5.2, "mean_absolute_difference_in_changes_between_members_as_percent_of_their_mean_size": 3.0}}}]}